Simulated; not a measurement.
{"formula": "UHSeS", "space_group": "R3m", "property": "electric field gradients and quadrupole couplings", "method": {"name": "r²SCAN+rVV10", "program": "dft", "known_error": "In our tests on 74 crystals, none a known magnet or with a U, 83 quadrupole couplings lay typically 10% from the measured ones, but small ones can be far off, and in four salts with nearly degenerate d orbitals Fe's Mössbauer splittings were mostly 1.6 to 3 times too large."}, "notes": ["The gradients are for atoms at rest. Vzz is the tensor's principal value of largest size. A coupling is the size of eQVzz/h, for the isotope's tabulated quadrupole moment Q (Stone, IAEA, INDC(NDS)-0833, 2021).", "Spin–orbit coupling is left out, which can move the gradients at and beside U. In our tests it moved some heavy elements' by next to nothing, and Bi's in Bi₂Se₃ by over half.", "The gradients are those of the magnetic state, whose order, uneven filling of the orbitals or slight distortion can give a site a gradient or an asymmetry that the structure's symmetry forbids. Where it makes a site's atoms differ, the largest is given. An NQR line leaves out the hyperfine field of that order, which would split it.", "Our tests had no ²H.", "The remaining notes are on the crystal's structure and ground state.", "A partly filled 5f shell has several states in r²SCAN, and a calculation can end in one that is up to 0.1 eV per atom above the lowest, with another gap and another ranking of the magnetic orders.", "The ground state's moments on uranium are the spins alone, without the orbital moments that spin–orbit coupling brings. The real moments on uranium, and their order, may be quite different, or they may vanish.", "r²SCAN puts the filled 5f levels of uranium too high and the empty ones too low, so the real gap may be much wider than r²SCAN's.", "With spin–orbit coupling a gap in r²SCAN+rVV10 is usually too narrow, so it needn't be nearer the real one than the gap without.", "r²SCAN+rVV10 can choose the wrong magnetic order, or give one to a crystal that really has none."], "caution": "The crystal's structure or ground state is in some doubt; see the notes after the results.", "values": {"sites": {"U": {"Vzz_1e21_V_per_m2": null}, "H": {"Vzz_1e21_V_per_m2": -0.62, "asymmetry": 0.0, "isotope": "2H", "quadrupole_coupling_size_MHz": 0.043, "highest_NQR_line_MHz": 0.032}, "Se": {"Vzz_1e21_V_per_m2": 2.01, "asymmetry": 0.0}, "S": {"Vzz_1e21_V_per_m2": 1.19, "asymmetry": 0.0, "Vzz_axis": "along c", "isotope": "33S", "quadrupole_coupling_size_MHz": 2.0, "highest_NQR_line_MHz": 0.998}}}, "structure": {"cell": {"a": 3.768, "c": 19.203}, "sites": [["U", "3a", 0, 0, 0], ["H", "3a", 0, 0, 0.3359], ["Se", "3a", 0, 0, 0.7606], ["S", "3a", 0, 0, 0.5838]], "relaxed_in": "r²SCAN+rVV10", "starting_structure": "a calculated one from the Alexandria database"}, "ground_state": {"method": "r²SCAN+rVV10", "program": "dft", "energy_above_hull_meV_per_atom": 169, "magnetic_order": "ferromagnetic", "kind_of_order_is_decided_in_this_method": false}, "notes_on_the_results": {"notes": ["In 10²¹ V/m², Vzz comes out as +46.3 (asymmetry 0.00) at U. That isn't given as a value, since the f shell may be partly filled, and this calculation can't be relied on for which of its orbitals are filled.", "By Löwdin's projections, S's p orbital along the axis of Vzz holds 1.44 electrons, and the two across it 1.44 each on average. These counts move charge from anions to cations, so they compare only between sites with like neighbours, and to about 0.03 electron. In our tests an imbalance of under 0.2 electron followed the gradient poorly.", "The remaining notes are on the crystal's structure and ground state.", "The magnetic order is undecided, since the lowest states are too close to rank with confidence."]}, "run_times": {"this_property": ["r²SCAN+rVV10 single point with electric field gradients (4 atoms, 512 k-points, spin-polarised): 58 s on 4 vCPUs (Intel Xeon).", "r²SCAN+rVV10 single point (4 atoms, 512 k-points, spin-polarised): 58 s on 4 vCPUs (Intel Xeon).", "Together these used 7.7 vCPU-minutes."]}}